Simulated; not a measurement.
{"formula": "Bi2ZnB2O7", "space_group": "Pba2", "property": "the elastic constants, and the bulk, shear and Young's moduli", "method": {"name": "small strains, starting from the crystal as relaxed in vdW-DF3-opt2", "program": "VASP 6.6.1", "run_in": "vdW-DF3-opt2", "as_run": ["VASP strained the relaxed crystal, in vdW-DF3-opt2."], "in_general": "The cell is strained slightly along each independent direction, its atoms are relaxed, and the elastic constants are read from the stresses, in the ground state's own method and magnetic order. The moduli are Hill's means for a dense polycrystal at 0 K. They say how a perfect crystal gives at first, and nothing of when it yields or breaks. Our DFT code, VASP or ABINIT gives the forces and stresses, and our own scripts fit the constants to them. Outside our DFT code they also relax the atoms, and they correct VASP's stress for its cutoff."}, "notes": ["VASP strained the relaxed crystal, in vdW-DF3-opt2."], "structure": {"cell": {"a": 10.845, "b": 10.979, "c": 4.918}, "sites": [["Bi", "4c", 0.0132, 0.1852, 0], ["Bi", "4c", 0.1784, 0.5284, -0.0029], ["Zn", "4c", 0.241, 0.2571, 0.5103], ["B", "4c", 0.0139, 0.6277, 0.4538], ["B", "4c", 0.1161, 0.9783, 0.5009], ["O", "2a", 0, 0, 0.6264], ["O", "2b", 0, 0.5, 0.3598], ["O", "4c", 0.0194, 0.6396, 0.7504], ["O", "4c", 0.0879, 0.2983, 0.3294], ["O", "4c", 0.1289, 0.6741, 0.3111], ["O", "4c", 0.1343, 0.0177, 0.2426], ["O", "4c", 0.1972, 0.9133, 0.6535], ["O", "4c", 0.1996, 0.1717, 0.8416]], "relaxed_in": "vdW-DF3-opt2", "starting_structure": "a measured one from the Crystallography Open Database"}, "values": {"bulk_modulus_in_GPa": 103, "shear_modulus_in_GPa": 47, "Young's_modulus_in_GPa": 122}, "notes_on_the_results": {"notes": ["Elastic constants in GPa (atoms relaxed under strains of about 1%, x along a and y in the plane of a and b): C₁₁ = 172, C₁₂ = 69.0, C₁₃ = 70.3, C₂₂ = 134, C₂₃ = 88.8, C₃₃ = 172, C₄₄ = 56.7, C₅₅ = 54.8, C₆₆ = 45.6.", "A polycrystal, by Hill's mean: bulk modulus 103 GPa, shear modulus 46.7 GPa, Young's modulus 122 GPa, Poisson's ratio 0.30."]}, "run_times": {"this_calculation": ["The learned potential PET-OMat, finite-difference Hessian to precondition DFT's relaxation, 7 runs (48 atoms): 20 to 38 s each on 4 vCPUs (AMD EPYC), summing to 4.0 min.", "VASP, vdW-DF3-opt2 relaxation in a fixed cell for the elastic constants, 7 runs (48 atoms, 32 k-points): from 18 min (2 steps) to 29 min (6 steps) on 32 vCPUs, summing to 2.9 h.", "Together these used 92 vCPU-hours."]}}